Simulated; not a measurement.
{"formula": "SrNb6O16", "space_group": "Amm2", "property": "surface energy and band edges", "of": {"face": "(0 0 1)", "terminations": ["half a plane of Sr, with 2 O at 0.81 Å beneath it as cut", "half a plane of Sr, with O at 0.62 Å beneath it as cut"]}, "method": {"name": "r²SCAN on a slab", "program": "dft"}, "notes": ["The cut leaves half of one plane on each side, and a face that ends in a whole plane can have very different values.", "The cut breaks 11.2 Sr–O (2.56 to 2.73 Å) and 7.5 Nb–O (2.03 to 2.06 Å) bonds per nm², for the two new faces together.", "The slab's two sides differ, so its energy and stress are their means, and any pair of numbers is in the order of the terminations.", "The slab is bare and stoichiometric. A learned potential (PET-OMat) chose its cut.", "The remaining notes are on the crystal's structure and ground state.", "The gap in r²SCAN is typically 20 to 30% too narrow, by our tests."], "caution": "Some of these results are doubtful; see the notes after them.", "values": {"mean_surface_energy_J_per_m2": null, "ionisation_energy_eV": null, "electron_affinity_eV": null}, "structure": {"cell": {"a": 3.862, "b": 10.361, "c": 14.839}, "sites": [["Sr", "2a", 0, 0, -0.0005], ["Nb", "2b", 0.5, 0, 0.1914], ["Nb", "2b", 0.5, 0, 0.4051], ["Nb", "4e", 0.5, 0.1817, 0.8368], ["Nb", "4e", 0.5, 0.1868, 0.5837], ["O", "2a", 0, 0, 0.1747], ["O", "2a", 0, 0, 0.396], ["O", "2b", 0.5, 0, 0.5417], ["O", "2b", 0.5, 0, 0.8864], ["O", "4d", 0, 0.1716, 0.86], ["O", "4d", 0, 0.186, 0.5861], ["O", "4e", 0.5, 0.1242, 0.2879], ["O", "4e", 0.5, 0.1277, 0.0844], ["O", "4e", 0.5, 0.1483, 0.7145], ["O", "4e", 0.5, 0.1926, 0.4451]], "relaxed_in": "r²SCAN", "starting_structure": "a calculated one from the Materials Project", "slab": {"atoms": 138, "thickness_A": 22.3, "surface_cell": {"a": 7.72, "b": 10.36, "gamma": 90.0}}}, "ground_state": {"method": "r²SCAN", "program": "dft", "energy_above_hull_meV_per_atom": 19, "magnetic_order": "none"}, "notes_on_the_results": {"notes": ["As cut, the slab has an electric field inside, from a polar cut or from charge that passes between its sides, and it wasn't relaxed. Another termination of this face needn't have one. Such a field tilts a slab's levels, and makes its energy depend on its thickness. So its figures are unreliable, and none is given as a value."], "on_the_method": {"known_error": "None applies, since it gives no value."}}, "run_times": {"this_property": ["The learned potential PET-OMat, first guess at the structure, which DFT may not use (23 atoms): 14 s on 4 vCPUs (AMD EPYC).", "The learned potential PET-OMat, screening and relaxations of candidate slabs, 5 runs (at most 128 atoms): from 1.8 min (1 face) to 8.6 min (12 faces) on 16 vCPUs, summing to 21 min.", "r²SCAN single point, 24 runs: from 47 s (46 atoms, 12 k-points, cell with vacuum) to 2.2 h (138 atoms, 42 k-points, cell with vacuum) on 16 vCPUs, summing to 6.1 h.", "r²SCAN single point, 7 runs: from 11 s (23 atoms, 54 k-points) to 50 s (46 atoms, 4 k-points, cell with vacuum) on 4 vCPUs (AMD EPYC), summing to 2.8 min.", "r²SCAN relaxation in a fixed cell, 4 runs (cell with vacuum): from 2.9 min (46 atoms, 10 k-points, 6 steps) to 40 min (115 atoms, 5 k-points, 29 steps) on 16 vCPUs (AMD EPYC), summing to 57 min.", "r²SCAN single point with band energies, 2 runs (12 k-points, bands at 21 k-points, cell with vacuum): 3.8 min (69 atoms) and 15 min (115 atoms) on 16 vCPUs (AMD EPYC).", "r²SCAN single point with band energies, 2 runs (23 atoms, bands at 1 k-point): 20 s (32 k-points) and 27 s (54 k-points) on 4 vCPUs (AMD EPYC).", "HSE06 single point with band energies (23 atoms, 54 k-points, bands at 4 k-points): 98 s on 16 vCPUs (AMD EPYC).", "HSE06 single point (46 atoms, 4 k-points, cell with vacuum): 7.5 min on 16 vCPUs (AMD EPYC).", "Together these used 126 vCPU-hours.", "These runs were for 8 cuts of its faces together."]}}